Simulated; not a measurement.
{"formula": "NiC2N4H2", "space_group": "Pnnm", "property": "effective masses", "method": {"name": "r²SCAN without spin–orbit coupling or phonons, as the bare bands' conductivity masses, averaged over each edge's carriers at 300 K", "program": "The DFT code and BoltzTraP2 26.3.1"}, "notes": ["A carrier's mass is the harmonic mean over directions.", "The distance to the next band is the least at one k-point, among the states within 0.1 eV of the edge.", "A density-of-states mass is that of one band with both spins which would hold as many carriers.", "The moments are held in their order, which a real crystal may have lost at 300 K. Another order, even of nearly the same energy, can halve or double a heavy mass.", "Coordinates of k are in the reciprocal axes of the conventional cell.", "The remaining notes are on the crystal's structure and ground state.", "r²SCAN can choose the wrong magnetic order, or give one to a crystal that really has none."], "caution": "Some of these results are doubtful; see the notes after them.", "structure": {"cell": {"a": 6.504, "b": 8.609, "c": 3.238}, "sites": [["Ni", "2a", 0, 0, 0], ["C", "4g", 0.174, 0.3418, 0], ["N", "4g", 0.0847, 0.224, 0], ["N", "4g", 0.2844, 0.4675, 0], ["H", "4g", 0.1971, 0.5656, 0]], "relaxed_in": "r²SCAN", "starting_structure": "a measured one from the Crystallography Open Database"}, "values": {"electron_mass_mₑ": 3.3, "electron_masses_by_direction_mₑ": {"along c": 2.0, "along a": 3.5, "along b": 8.0}, "electron_density_of_states_mass_mₑ": 5.1, "effective_density_of_conduction_states_at_300_K_per_cm3": 2.9e+20, "conduction_bottom_at": "near k = (0.4, 0, 0.23)", "distance_to_the_next_conduction_band_of_its_spin_eV": 0.0, "distance_to_the_conduction_bottom_of_the_other_spin_eV": 1.75, "hole_mass_mₑ": 1.9, "hole_masses_by_direction_mₑ": {"along c": 0.93, "along b": 3.3, "along a": 6.5}, "hole_density_of_states_mass_mₑ": 2.0, "effective_density_of_valence_states_at_300_K_per_cm3": 7.3e+19, "valence_top_at": "Γ", "distance_to_the_next_valence_band_of_its_spin_eV": 0.0, "distance_to_the_valence_top_of_the_other_spin_eV": 0.47}, "ground_state": {"method": "r²SCAN", "program": "dft", "energy_above_hull_meV_per_atom": 148, "magnetic_order": "ferromagnetic"}, "notes_on_the_results": {"notes": ["The gap of these bands, 2.13 eV, is well under HSE06's, 3.94, but HSE06 can overstate the gaps of such compounds, so either may be the nearer.", "The remaining notes are on the crystal's structure and ground state.", "Without a U, the gap in r²SCAN of a compound with moments on an open d shell can be several times too narrow."], "on_the_method": {"known_error": "We have no test on magnets or on bands as narrow as its electrons', whose masses depend strongly on the functional, and whose real carriers often hop as small polarons."}}, "run_times": {"this_property": ["r²SCAN single point with band energies, 6 runs (18 atoms, 256 k-points, spin-polarised): from 11 s (bands at 1 k-point) to 21 s (bands at 320 k-points) on 16 vCPUs (AMD EPYC), summing to 1.8 min.", "BoltzTraP2, band interpolation and Boltzmann transport (18 atoms, 7 bands, 557 irreducible k-points): 8 s on 4 vCPUs (AMD EPYC).", "Together these used 29 vCPU-minutes."]}}